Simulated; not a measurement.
{"material": "Pd₃Ga₇ with Cu on 2 of 6 Pd sites and In on 3 of 14 Ga sites", "family": "alloyed compounds of solder joints and wire bonds", "design": {"compound": "Pd3Ga7", "pad_additive": "Cu", "pad_percent": 30, "solder_additive": "In", "solder_percent": 20}, "formula": "Pd4Cu2Ga11In3", "started_from": "a structure of the plain compound from a list of calculated crystals, which a learned potential may have relaxed", "space_group_of_that_start": "Im-3m", "method": "r²SCAN, at 0 K, with the cell and atoms relaxed and without spin–orbit coupling", "check_against_measurements": {"summary": "For plain compounds the change of volume passed its check against diffraction, where differences between two missed by 1.6 percentage points (root mean square, 106 crystals), or 2.1 for those of Fe and Co (19). So did an additive's effect on it in alloys without Fe or Co, missing by 0.8 in 10 series. The heat was compared with calorimetry on 52 crystals, and on 11 additions, whose effects it missed by 3.7 kJ for each mole of atoms, against a bar of 2.5, and the energy above rivals is unchecked.", "properties": {"change of volume": {"bar": "missed, with an error in an additive's effect of 1.01 percentage points in alloys with Fe or Co, the only ones that missed, against a bar of 1 and 1.7 for predicting no change", "least_change_taken_as_resolved": "2.2 percentage points"}, "heat of reaction": {"bar": "missed, with an error in a change of 11 kJ for each mole of atoms, against a bar of 8 and 27 for predicting no change", "least_change_taken_as_resolved": "11.1 kJ/mol of atoms"}}}, "warnings": "The compound is in the lowest of the ordered structures that were tried, which isn't always the one that is known, and it may form only when hot or under pressure. Most measured compounds of Cu, Ni, Fe and Co give out more heat than is calculated, so a positive heat needn't mean that one doesn't form. The rivals are the elements and a list of binary compounds, calculated in the same way, with no solid solutions or ternary compounds. Phonons aren't tested.", "volume_change_on_forming_from_the_solid_elements_percent": -6.33, "heat_of_formation_kJ_per_mole_of_atoms": -27.96, "energy_above_its_rivals_kJ_per_mole_of_atoms": 2.29, "rivals_lowest_mixture_by_shares_of_the_atoms": {"Ga": 0.033, "CuGa2": 0.3, "Pd3Ga7": 0.452, "Pd3In7": 0.214}, "largest_move_of_an_atom_on_relaxing_angstrom": 0.16, "largest_strain_of_the_cells_shape_percent": 0.4, "passes_the_test_of_stability": true, "test_of_stability": "On relaxing, no atom moves by over 0.6 Å and the cell's shape strains by at most 12%. The crystal also lies at most 5 kJ for each mole of atoms above its rivals, or, if the compound without additives already lies above its own rivals, at most 5 kJ more than that.", "volume_cubic_angstrom_per_atom": 17.444, "density_g_per_cm3": 7.921, "structure_before_relaxing": {"cell_angstrom": [[7.6767, 0.0, 0.0], [-2.5589, 7.2377, 0.0], [-2.5589, -3.6188, 6.268]], "symbols": ["Ga", "Ga", "Ga", "In", "In", "In", "Ga", "Ga", "Ga", "Ga", "Ga", "Ga", "Ga", "Ga", "Cu", "Cu", "Pd", "Pd", "Pd", "Pd"], "fractional_positions": [[0.25, 0.5, 0.75], [0.5, 0.25, 0.75], [0.25, 0.75, 0.5], [0.5, 0.75, 0.25], [0.75, 0.5, 0.25], [0.75, 0.25, 0.5], [-0.0, 0.32364, 0.0], [0.32364, 0.0, 0.0], [0.0, 0.0, 0.32364], [0.67636, 0.67636, 0.67636], [0.0, 0.67636, 0.0], [0.67636, 0.0, 0.0], [0.0, 0.0, 0.67636], [0.32364, 0.32364, 0.32364], [0.65567, 0.0, 0.65567], [0.0, 0.34433, 0.34433], [0.34433, 0.34433, 0.0], [0.34433, 0.0, 0.34433], [0.0, 0.65567, 0.65567], [0.65567, 0.65567, 0.0]]}, "structure_after_relaxing": {"cell_angstrom": [[7.6774, 0.0071, 0.0002], [-2.5524, 7.2599, 0.0123], [-2.5623, -3.6228, 6.2512]], "symbols": ["Ga", "Ga", "Ga", "In", "In", "In", "Ga", "Ga", "Ga", "Ga", "Ga", "Ga", "Ga", "Ga", "Cu", "Cu", "Pd", "Pd", "Pd", "Pd"], "fractional_positions": [[0.25719, 0.50127, 0.7403], [0.48406, 0.24726, 0.74138], [0.26257, 0.76022, 0.5196], [0.49199, 0.74241, 0.25174], [0.75638, 0.48904, 0.23397], [0.76335, 0.25115, 0.51609], [-0.00653, 0.32332, -0.00075], [0.33119, 0.00303, 0.00706], [-0.00685, 0.00333, 0.32615], [0.67418, 0.67623, 0.66478], [0.00153, 0.67292, -0.00013], [0.67618, 0.00729, 0.00584], [-0.01312, -0.00683, 0.66549], [0.32792, 0.32879, 0.32746], [0.65008, 0.00156, 0.67203], [0.01935, 0.34898, 0.34893], [0.32673, 0.32882, -0.01795], [0.33575, 0.00124, 0.35301], [0.01484, 0.66367, 0.66172], [0.6532, 0.6563, -0.01672]]}, "additives_sites": "One ordered arrangement, the lowest that the learned potential PET-MAD found on relaxing candidates. It also gave the starting volume.", "run_times": ["search of arrangements with the learned potential PET-MAD (20 atoms): 96 s on 16 vCPUs (AMD EPYC).", "r²SCAN relaxation of the cell, 2 runs (20 atoms): 856 to 1,645 s each on 16 vCPUs (Intel Xeon).", "r²SCAN bands in the DFT code (20 atoms): 172 s on 16 vCPUs (Intel Xeon)."]}